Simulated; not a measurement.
{"property": "adsorption energy", "adsorbate": "NO", "adsorbate_name": "nitric oxide", "adsorbate_formula": "NO", "surface": "bare Ta(110)", "series": ["Adsorption of light diatomic gases on bare Ta(110), changing the molecule", "Adsorption of NO on the close-packed faces of bare metals, changing the metal"], "definition": "The energy of the slab with one adsorbate, less those of the relaxed clean slab and the free adsorbate, so that a negative one means binding. It has no zero-point, thermal or spin–orbit term.", "method": "Plane-wave PAW DFT, with a dipole correction and Gaussian smearing of 0.2 eV, extrapolated to none. r²SCAN+rVV10 relaxed the slabs at a cutoff of 570 eV with a shifted 3×3 mesh. rev-vdW-DF2, vdW-DF2 and RPBE each relaxed the lowest structure and its references again, with no search of its own (so a looser form may be lower in it) and with the slab scaled to its own lattice, at 510 eV (570 for vdW-DF2). The free adsorbate is in a box, at Γ with 0.01 eV of smearing. The DFT code's cutoffs are the middle of a smooth edge, and its single points have its search for lower electronic states. The slab's runs have no spin, and that with the adsorbate was tested for a magnetic state.", "slab": "The slab was cut from the bulk crystal, with 4 atomic layers. The lowest 2 are held at the bulk's places. Its cell has 64 Ta, and one adsorbate on one side, which is 0.81 per nm².", "search": "The learned potential PET-MAD with D3 and another learned potential proposed poses from 208 starts and 24 further moves. DFT took a few steps in 9 trials, and went on to relax 4. The search was for the whole molecule, and didn't look for its reactions, whose products may lie much lower. Starts were put in contact, so a barrier may lie between the gas and a structure here.", "known_errors": "Against 21 measured energies of atoms, CH₃, CO and NO on late transition metals, most at a higher coverage than ours, r²SCAN+rVV10 failed our check. It missed them by 0.55 eV on average (23% of their mean), always binding too strongly, and changes between like cases by 0.14 eV (38%). The other methods' errors in the energies were 20% in rev-vdW-DF2, 8% in vdW-DF2 and 8% in RPBE. For CO and NO alone r²SCAN+rVV10's error was 51%, and it put CO on another site on 4 of 5 metals where it is measured on top. Against the RPA on its own structures, on Cu, Ru, Mo and TiN, r²SCAN+rVV10 bound molecules more strongly by 0.42 eV on average (44%, in 38 cases), and atoms and radicals by 0.45 eV (12%, in 17). rev-vdW-DF2 did so by 21% and 13%. In 70 random cases, two searches that were at least as thorough as this one differed by over 0.05 eV in five (by up to 1.2 eV, or about 50%), and in a sixth only one of them found a minimum with the molecule whole. So a lower structure is missed in a few per cent or more. In 25 cases, 1.3 to 2 times the area moved the energy by 0.02 eV on average (1%), and 0.19 at most. On ten metallic faces two more held layers moved CO's and O's energies by 0.06 eV on average (2%), and by 0.13 at most.", "adsorption_energy_eV": {"r²SCAN+rVV10": -5.25, "rev-vdW-DF2": -4.8, "vdW-DF2": null, "RPBE": null}, "why_null": {"vdW-DF2": "It didn't keep this form in that functional. It is split into N (bonded to the surface's Ta) and O (bonded to the surface's Ta). Within the adsorbate 1 N–O bond opened.", "RPBE": "It didn't keep this form in that functional. It is split into N (bonded to the surface's Ta) and O (bonded to the surface's Ta). Within the adsorbate 1 N–O bond opened."}, "agreement": "The 2 functionals agree on the sign. They span 0.45 eV, or 9% of r²SCAN+rVV10's value.", "lower_product_from_another_start": {"about": "So in r²SCAN+rVV10 the whole adsorbate is at best metastable. The barrier to this wasn't calculated and may be high, and other products may lie lower.", "binding": "It is split into N (bonded to the surface's Ta) and O (bonded to the surface's Ta). Within the adsorbate 1 N–O bond opened.", "energy_from_the_same_zero_eV": {"r²SCAN+rVV10": -9.92, "rev-vdW-DF2": -9.16, "vdW-DF2": -8.69, "RPBE": -8.36}}, "log10_of_the_desorption_rate_per_s": {"about": "Only an estimate, which takes the binding energy for the barrier. Its prefactor of 1e15 per second is assumed, and could be off by two or three powers of ten. Each 0.1 eV of error in the energy is about another, and r²SCAN+rVV10 mostly binds too strongly, so the true rate is probably higher, and may lie outside the range. A reaction may come first.", "150 °C": {"r²SCAN+rVV10": -48, "range_over_the_functionals": [-48, -42]}, "300 °C": {"r²SCAN+rVV10": -31, "range_over_the_functionals": [-31, -27]}}, "in_r²SCAN+rVV10": {"geometry": {"about": "A bond here is a distance within 0.4 Å of the sum of two covalent radii, or 0.3 Å with H.", "binding": "Its N is bonded to 3 Ta of the surface; its O is bonded to 3 Ta of the surface.", "bonds_to_the_surface": {"adsorbate N to surface Ta": {"ang": [2.02, 2.17, 2.17], "bond_index_ICOBI": [0.74, 0.46, 0.46]}, "adsorbate O to surface Ta": {"ang": [2.22, 2.25, 2.25], "bond_index_ICOBI": [0.33, 0.28, 0.28]}}, "height_of_its_lowest_N_over_the_outermost_Ta_ang": 1.2, "its_most_changed_bonds_free_and_adsorbed_ang": {"N–O": [[1.146, 1.428]]}, "largest_move_in_the_slab_but_for_H_ang": {"Ta": 0.16}, "shortest_distance_to_its_periodic_images_ang": 10.28}, "parts_of_the_energy_eV": {"straining_the_slab": 0.19, "straining_the_adsorbate": 2.22, "joining_the_two_in_those_shapes": -7.66}, "rVV10's_term_within_the_whole_eV": -0.2, "bader_charges_e": {"net_on_the_adsorbate's_atoms": -1.69, "at_its_closest_bonds_before_and_after": {"adsorbate N": [0.45, -0.87], "adsorbate O": [-0.45, -0.82], "surface Ta": [-0.13, 0.38]}}, "dipole_of_the_free_adsorbate_debye": 0.18, "work_function_clean_and_covered_eV": [4.98, 4.89], "d_band_centre_of_the_clean_site_from_the_fermi_level_eV": {"Ta": 1.24}, "moments_muB": {"free_adsorbate": 1.0, "clean_slab": 0.0, "slab_with_the_adsorbate": 0.0, "of_which_on_the_adsorbate_by_hirshfeld": 0.0}, "vibrations": {"about": "Harmonic and unscaled. The slab is fixed. Modes against the surface are rough, and those under 100 cm⁻¹ aren't listed.", "free_per_cm": [1957], "adsorbed_per_cm": [852, 436, 368, 344, 265, 110], "change_of_zero_point_energy_on_adsorption_eV": 0.03}, "other_relaxed_structures": [{"binding": "Its N is bonded to 3 Ta of the surface; its O is bonded to 2 Ta of the surface.", "closest_bonds": ["adsorbate N to surface Ta, 2.02 Å", "adsorbate N to surface Ta, 2.10 Å"], "energy_from_the_same_zero_eV": -4.79}], "structure": {"about": "In Å, from the slab's nearest atom, with z along the outward normal.", "cell_ang": [[11.41, 0.0, 0.0], [-3.803, 10.757, 0.0], [0.0, 0.0, 24.0]], "adsorbate": ["N 1.38 -0.97 1.11", "O 2.53 -1.79 1.31"], "nearest_atoms_of_the_slab": ["Ta 0.00 0.00 0.00", "Ta 2.95 -0.06 -0.06", "Ta 1.04 -2.76 -0.06", "Ta 3.94 -2.79 -0.09", "Ta 2.01 -1.42 -2.34", "Ta 1.96 2.66 -0.11", "Ta -1.85 -2.73 -0.11", "Ta 2.04 -5.48 -0.10", "Ta 5.85 -0.09 -0.10", "Ta 1.04 1.28 -2.32"]}}, "as_the_other_functionals_relaxed_it": {"rev-vdW-DF2": {"lattice_longer_by_percent": 0.2, "bond_from_its_N_to_Ta_ang": 2.03}}, "orbital_levels_from_the_vacuum_eV": {"about": "An empty level within 1.2 eV of the vacuum is left out.", "r²SCAN+rVV10": {"free_adsorbate": {"highest_filled": -4.91, "lowest_empty": -3.91}}}, "runs_below": "They are those on the slab with its adsorbate, and any that ran out of memory. The references' had like inputs, and are left out with their warnings. The first steps were stopped after six on purpose, which the DFT code can call a failure.", "run_times": ["relaxations with a learned potential, and not DFT (66 atoms): 26 s on one shared H100.", "search for poses with the learned potential PET-MAD-S 1.6.0 and D3 (66 atoms): 328 s on 16 vCPUs (Intel Xeon).", "run in the DFT code that needed more memory, 2 runs: 1,465 to 1,629 s each on 16 vCPUs (AMD EPYC).", "r²SCAN+rVV10 first steps from several poses in the DFT code, 2 runs (66 atoms): 1,320 to 2,669 s each on 32 vCPUs (AMD EPYC, Intel Xeon).", "r²SCAN+rVV10 relaxation (66 atoms): 2,592 s on 16 vCPUs (Intel Xeon).", "r²SCAN+rVV10 first steps from several poses in the DFT code (66 atoms): 2,342 s on 16 vCPUs (Intel Xeon).", "r²SCAN+rVV10 forces at displaced structures, for vibrations, in the DFT code (66 atoms): 5,415 s on 16 vCPUs (Intel Xeon).", "r²SCAN+rVV10 single point (66 atoms): 2,048 s on 16 vCPUs (AMD EPYC).", "r²SCAN+rVV10 single point, 2 runs (66 atoms): 696 to 1,098 s each on 8 vCPUs (AMD EPYC, Intel Xeon).", "run in the DFT code that needed more memory, 8 runs: 143 to 841 s each on 8 vCPUs (AMD EPYC, Intel Xeon).", "rev-vdW-DF2 relaxation, 2 runs (66 atoms): 474 to 2,085 s each on 8 vCPUs (AMD EPYC, Intel Xeon).", "rev-vdW-DF2 single point, 2 runs (66 atoms): 273 to 450 s each on 8 vCPUs (AMD EPYC, Intel Xeon).", "vdW-DF2 relaxation, 2 runs (66 atoms): 429 to 880 s each on 16 vCPUs (Intel Xeon).", "vdW-DF2 single point, 2 runs (66 atoms): 243 to 247 s each on 8 vCPUs (AMD EPYC).", "RPBE relaxation, 2 runs (66 atoms): 615 to 2,218 s each on 8 vCPUs (Intel Xeon).", "RPBE single point, 2 runs (66 atoms): 203 to 245 s each on 8 vCPUs (AMD EPYC, Intel Xeon)."]}